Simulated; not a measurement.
{"formula": "AgAu", "space_group": "I4_1/amd", "property": "electric field gradients and quadrupole couplings", "method": {"name": "r²SCAN", "program": "dft", "known_error": "These runs use's own PAW data, which differ from the ground state's."}, "notes": ["The gradients are for atoms at rest. Vzz is the tensor's principal value of largest size. A coupling is the size of eQVzz/h, for the isotope's tabulated quadrupole moment Q (Stone, IAEA, INDC(NDS)-0833, 2021).", "Spin–orbit coupling is left out, which can move the gradients at and beside Au. In our tests it moved some heavy elements' by next to nothing, and Bi's in Bi₂Se₃ by over half."], "caution": "Some of these results are doubtful; see the notes after them.", "structure": {"origin_choice": 2, "cell": {"a": 4.116, "c": 8.216}, "sites": [["Ag", "4a", 0, 0.75, 0.125], ["Au", "4b", 0, 0.25, 0.375]], "relaxed_in": "r²SCAN", "starting_structure": "a calculated one from the Alexandria database"}, "values": {"sites": {"Ag": {"Vzz_1e21_V_per_m2": 0.96, "asymmetry": 0.0}, "Au": {"Vzz_1e21_V_per_m2": -2.19, "asymmetry": 0.0, "Vzz_axis": "along c", "isotope": "197Au", "quadrupole_coupling_size_MHz": 28.9, "highest_NQR_line_MHz": 14.5}}}, "ground_state": {"method": "r²SCAN", "program": "dft", "energy_above_hull_meV_per_atom": 0, "magnetic_order": "none"}, "notes_on_the_results": {"notes": ["By Löwdin's projections in the DFT code, Au's d orbitals hold 9.80 electrons, and dxy + dx²−y² − (dxz + dyz)/2 − dz² is +0.01, with z along the axis of Vzz. These counts move charge from anions to cations, so they compare only between sites with like neighbours, and to about 0.03 electron. A positive imbalance makes Vzz more positive, but uneven p orbitals, which aren't counted, often outweigh it.", "The gradient at Au is less sure than the known error says. Those of linear gold(I) were 11 to 38% too small, and those of square-planar gold(III) up to 1.9 mm/s off, most of all where the measured one is near zero.", "At Ag, a coarser mesh of k-points may change the gradient by up to a quarter, or by 0.04 × 10²¹ V/m² where it is small.", "The remaining notes are on the crystal's structure and ground state.", "The crystal's relaxation began in space group Fddd with 4 atoms in the primitive cell, and ended within 0.03 Å of the higher symmetry of space group I4_1/amd."]}, "run_times": {"this_property": ["r²SCAN single point with electric field gradients (4 atoms, 16,000 k-points): 2.2 min on 4 vCPUs (Intel Xeon).", "r²SCAN single point with electric field gradients on a coarser k-mesh as a check (4 atoms, 5,488 k-points): 44 s on 4 vCPUs (Intel Xeon).", "r²SCAN single point (4 atoms, 3,200 k-points): 23 s on 4 vCPUs (AMD EPYC).", "Together these used 13 vCPU-minutes."]}}